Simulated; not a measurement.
{"step": "Ni(iPr-amd)* → Ni* + iPr-amd*", "abbreviations": {"iPr-amd": "N,N'-diisopropylacetamidinate, C8H17N2"}, "face": "NiSi₂(111)", "about": "Part of a network of reactions for the thermal atomic layer deposition of NiSi2 on itself. The slab was cut from the crystal at rev-vdW-DF2's lattice (a = 5.437 Å), and is 10.9 Å thick, with its lowest 50% of atoms held and Si outermost. In rev-vdW-DF2 it had the lowest surface energy of 18 endings of 9 low-index faces that aren't polar, each in its smallest cell, at chemical potentials midway between those of the film's equilibria with its two neighbouring solids. In rev-vdW-DF2's tests of this slab with Cl, CO and an adatom, a finer k-mesh than the energies' moved an energy of adsorption by up to 0.02 eV (2.5%), a wider cell (where the site was the same) by 0.009 eV (1.1%), and more held layers by 0.01 eV (1.2%), where the percentages are of those energies' mean size.", "method": "Plane-wave PAW DFT in our DFT code. rev-vdW-DF2 made the structures and vibrations, from starts that learned potentials proposed, and r²SCAN+rVV10, optB88-vdW and RPBE are single points on those structures. optB88-vdW is close kin to rev-vdW-DF2, so their agreement shows little, and RPBE has no dispersion, so it binds large fragments too weakly. A star marks what is adsorbed. Each fragment is alone in its cell on a clean face, where a film that grows is crowded and rough. Energies are electronic, with no zero-point energy unless they say so. The slab is Ni48Si96, with its lowest 72 atoms held, in a cell of 1.54 nm² by 30 Å, with a dipole correction. Its k-mesh is 2×2 shifted for structures and 2×2 shifted for energies, which are extrapolated from a Gaussian smearing of 0.2 eV. Each energy had a search for lower electronic states. rev-vdW-DF2's also tested for a magnet, and the other methods have spin only where it found one. Wavenumbers are with the slab held still, so by the reduced mass the stretch of a bond to one of its atoms is too low, by up to about half where that atom is much the lighter. Reactants and products are each at their lowest found, and apart, from runs that aren't among those timed here. Atoms count as bonded within 1.22 times the sum of their covalent radii plus 0.1 Å, and hollows of different stacking aren't told apart.", "search": "The learned potential PET-MAD began 32 scans, and refined the lowest, which it also tried at 24 other places. Another learned potential climbed from 32 copies of the lowest tops. DFT tried 2 of the lowest paths, and a lower one may exist. Moves between sites and conformers are taken to be faster than the step. One calculator jumped between all these structures, which is the likely cause of any warning on its trajectory's energy.", "known_errors": ["Against 15 barriers of small molecules on Ru, Rh, Ir and NiAl, derived from measurements (three are those of functionals that match molecular beams, one of them RPBE), the mean absolute error was 0.41 eV (46% of the mean size) in rev-vdW-DF2, 0.50 (55%) in r²SCAN+rVV10, 0.35 (39%) in optB88-vdW and 0.16 (18%) in RPBE. On average rev-vdW-DF2 put the 7 from the gas 0.56 eV (77%) too low, the 5 splittings on the surface 0.29 eV (31%) too low and the 3 recombinations 0.28 eV (22%) too high. In rev-vdW-DF2, 29 differences between them of over 0.2 eV (0.87 on average) were 58% off, and 86% had the right sign. So rev-vdW-DF2 missed our pass mark (0.2 eV and 25%, with differences under 50% off and 85% right in sign). RPBE met it. Trends between faces are barely tested. No measured case had a halogen, a precursor or a large ligand, or was on Mo or a silicide.", "In all 26 whole reactions that were checked against tabulated enthalpies (of metal halides, carbonyls and RuO₄), all four methods put the way from the gaseous precursor to the film too far uphill, by a mean 1.6 to 1.9 eV a molecule (47% to 57% of the mean size). Their spread doesn't show this error, and how it's shared among the steps is unknown.", "A random 162 steps were searched again on PET-MAD alone, about three times as hard and from another seed. In rev-vdW-DF2 its top was over 0.1 eV lower (about 14% of a typical barrier) in 24, and that much higher in 11. Only 10 of the lower ones were converged saddles that lead to the products, and those were at most 0.5 eV lower.", "As a test of the program alone, VASP made r²SCAN+rVV10 single points on the same structures for 1099 steps of smaller fragments without spin. Its barriers differed from our DFT code's by a mean 0.004 eV (0.6% of their mean size), and by at most 0.03."], "outcome": "The top is a saddle that was converged on DFT's forces, with a negative curvature along its mode. DFT relaxations from its two sides gave the structures before and after it. Those could stop at 0.05 eV/Å, so either may be a shelf and no true minimum.", "top_above_the_reactants_eV": {"r²SCAN+rVV10": 1.69, "optB88-vdW": 1.46, "RPBE": 1.41}, "reaction_energy_eV": {"rev-vdW-DF2": 0.51, "r²SCAN+rVV10": 0.55, "optB88-vdW": 0.5, "RPBE": 0.57, "range": "0.07 eV, 13% of their mean size (0.05 eV without RPBE)", "signs": "agree"}, "rates": {"about": "By transition-state theory, at kT/h over the highest in free energy of the top and the two sides, with no tunnelling, diffusion or count of equivalent paths. Where two fragments meet, a constant is per site, and is to be multiplied by both coverages. The adsorbate's atoms vibrate harmonically on a rigid slab, with imaginary modes and those under 50 cm⁻¹ raised to that, which understates the entropy of what is loosely bound.", "°C": [200, 300, 400], "forward": {"rev-vdW-DF2_zero_point_change_to_the_top_eV": -0.05, "rev-vdW-DF2_prefactor_over_the_top_at_300_°C_per_s": "1.0e+13", "log10_rate_constant_per_s": {"rev-vdW-DF2": [-2.7, 0.1, 2.1], "r²SCAN+rVV10": [-4.5, -1.4, 0.8], "optB88-vdW": [-2.0, 0.6, 2.5], "RPBE": [-1.5, 1.1, 2.9], "range": [3.0, 2.5, 2.1], "range_without_RPBE": [2.5, 2.0, 1.7]}}, "backward": {"rev-vdW-DF2_zero_point_change_to_the_top_eV": -0.05, "rev-vdW-DF2_prefactor_over_the_top_at_300_°C_per_s": "1.4e+13", "log10_rate_constant_per_s": {"rev-vdW-DF2": [2.8, 4.6, 5.9], "r²SCAN+rVV10": [1.4, 3.5, 4.9], "optB88-vdW": [3.3, 5.1, 6.3], "RPBE": [4.7, 6.2, 7.3], "range": [3.3, 2.7, 2.4], "range_without_RPBE": [1.9, 1.6, 1.4]}}}, "in_rev-vdW-DF2": {"apart": {"Ni(iPr-amd)*": "Ni to 3 Ni and 4 Si; N to 1 Si", "Ni*": "Ni to 3 Ni and 4 Si", "iPr-amd*": "N to 1 Si (×2)"}, "along_the_path": {"before": {"eV_against_the_top_on_the_structures_mesh": -1.5, "parting_Ni1–N7_Å": 1.94, "bonded": "Ni to 3 Ni and 4 Si; N to 1 Si"}, "top": {"eV_against_the_top_on_the_structures_mesh": 0.0, "parting_Ni1–N7_Å": 2.99, "bonded": "Ni to 3 Ni and 4 Si; N to 1 Si (×2)"}, "after": {"eV_against_the_top_on_the_structures_mesh": -0.06, "parting_Ni1–N7_Å": 3.29, "bonded": "Ni to 3 Ni and 4 Si; C to 1 Si; N to 1 Si (×2)"}}, "at_the_top": {"bonds_to_the_slab_Å": {"Ni1–Si(s)": [2.18, 2.29, 2.3, 2.31], "Ni1–Ni(s)": [2.52, 2.58, 2.6], "N7–Si(s)": [2.29], "N18–Si(s)": [1.87]}, "own_bonds_Å": {"C2–C6": 1.5, "C6–N7": 1.32, "N7–C8": 1.47, "C8–C10": 1.53, "C6–N18": 1.35, "N18–C19": 1.46, "C19–C21": 1.53, "C19–C25": 1.53}, "bader_charge_e": -1.06, "bader_charges_e": {"Ni1": -0.31, "C2": 0.02, "C6": 1.02, "N7": -1.17, "C8": 0.37, "C10": 0.01, "C14": 0.02, "N18": -1.41, "C19": 0.35, "C21": 0.01, "C25": 0.02}, "work_function_eV": {"clean": 4.74, "with_it": 3.77}, "d_band_centre_of_the_bonded_atoms_when_clean_eV": -2.66, "largest_move_of_a_slab_atom_Å": 0.82, "wavenumbers_cm-1": "12i 43 51 58 70 85 113 123 144 146 162 185 196 208 210 229 231 246 266 280 310 368 393 415 441 471 506 573 674 784 796 862 892 894 907 918 927 990 1006 1063 1104 1108 1112 1136 1162 1193 1282 1286 1324 1332 1339 1346 1350 1358 1368 1408 1418 1421 1424 1427 1435 1442 1445 1447 1451 1475 1506 2889 2898 2920 2936 2938 2943 2963 2985 3003 3004 3006 3008 3008 3012 3013 3014 3112", "structure_Å": "Ni1 0.00 0.00 0.54; C2 0.84 -2.23 4.80; H3 0.20 -1.43 5.19; H4 1.81 -2.16 5.32; H5 0.38 -3.18 5.05; C6 1.04 -2.07 3.32; N7 1.69 -1.07 2.76; C8 2.08 0.09 3.57; H9 2.34 -0.29 4.58; C10 0.91 1.07 3.74; H11 0.02 0.58 4.17; H12 0.62 1.49 2.76; H13 1.20 1.91 4.40; C14 3.32 0.79 3.04; H15 3.66 1.55 3.76; H16 3.11 1.31 2.09; H17 4.14 0.08 2.87; N18 0.53 -2.91 2.39; C19 -0.09 -4.21 2.65; H20 -0.29 -4.61 1.65; C21 0.85 -5.21 3.33; H22 1.83 -5.23 2.82; H23 1.03 -4.99 4.39; H24 0.42 -6.22 3.27; C25 -1.46 -4.11 3.34; H26 -1.39 -3.90 4.41; H27 -2.07 -3.33 2.87; H28 -1.99 -5.07 3.22; Si(s) 0.00 0.02 -1.64; Ni(s) -1.13 1.95 -0.75; Ni(s) -1.13 -1.90 -0.67; Ni(s) 2.21 0.06 -0.78; Si(s) 1.01 -2.05 0.80; Si(s) -2.25 0.04 0.08; Si(s) 1.10 1.96 0.01"}}, "notes": ["Whatever has over nine atoms other than H is in a wider cell than the rest. Each energy is taken against its own cell's clean slab."], "notes_on_the_results": {"doubts": ["The top moves an atom of the slab by 0.82 Å, so it doesn't simply lie on the face as that was cut."]}, "run_times": ["a search for a fragment's poses with the learned potential PET-MAD (172 atoms): 1,687 s on 16 vCPUs (AMD EPYC).", "a search for a step's saddles with the learned potential PET-MAD (172 atoms): 3,893 s on 16 vCPUs (AMD EPYC).", "rev-vdW-DF2 search for a saddle and its ends in our DFT code, with the learned potential PET-MAD choosing the steps, 2 runs (172 atoms): 361 to 4,405 s each on 16 vCPUs (AMD EPYC, Intel Xeon).", "rev-vdW-DF2 relaxation of a slab in our DFT code (144 atoms): 56 s on 16 vCPUs (AMD EPYC).", "rev-vdW-DF2 single point on a slab in our DFT code, with a search for lower electronic states, 3 runs (144 to 172 atoms): 43 to 1,396 s each on 16 vCPUs (AMD EPYC, Intel Xeon).", "r²SCAN+rVV10 single point on a slab in our DFT code, with a search for lower electronic states, 2 runs (144 to 172 atoms): 229 to 725 s each on 16 vCPUs (AMD EPYC, Intel Xeon).", "optB88-vdW single point on a slab in our DFT code, with a search for lower electronic states, 2 runs (144 to 172 atoms): 49 to 64 s each on 16 vCPUs (AMD EPYC).", "RPBE single point on a slab in our DFT code, with a search for lower electronic states, 2 runs (144 to 172 atoms): 35 to 174 s each on 16 vCPUs (AMD EPYC, Intel Xeon).", "searches for saddles and their ends with a learned potential, and not DFT (172 atoms): 59 s on one shared H100.", "rev-vdW-DF2 force constants of an adsorbate by finite differences in our DFT code, 5 runs (172 atoms): 958 to 3,023 s each on 16 vCPUs (AMD EPYC, Intel Xeon)."]}